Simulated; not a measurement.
{"formula": "FeSb(PO4)2", "space_group": "P2_1/m", "property": "relaxed structure and formation energy", "method": {"name": "r²SCAN+U+rVV10 (U = 2.5 eV on Fe)", "program": "dft", "known_error": "On oxides and halides with a U in our tests, it missed measured formation enthalpies by 0.03 eV per atom and volumes by 2% on average. Its competing phases and elements may have used any of our builds. Put on one zero, their energies agreed within 0.13 meV per atom in nine of ten, but about one magnetic run in fifty ended in another state."}, "notes": ["The values with spin–orbit coupling rest on a further run, with no atom moved and the spins started along c. All the others leave it out.", "The hull is built from a list of measured and predicted phases of these elements, in the same method. Most of those were relaxed by a learned potential and then loosely by DFT, which in a few left the potential's cell as it was.", "The energies of the metals with a U, and of O₂, F₂ and Cl₂, each have a shift that is fitted to measured formation enthalpies.", "A label such as P1 counts that element's sites, in the structure's order.", "The formation energy is relative to Fe's fitted energy, rhombohedral Sb, black P (measured enthalpies usually start from red P or else from white P, which lies higher) and O₂'s fitted energy.", "Its gap is called direct or indirect in the zone of the magnetic cell, which is twice as large as the crystal's primitive cell and folds its bands.", "In our tests on oxides, the gap in r²SCAN with a U missed measured ones by 0.5 eV on average, and was about as often too wide as too narrow.", "r²SCAN+U+rVV10 can choose the wrong magnetic order, or give one to a crystal that really has none."], "caution": "Some of these results are doubtful; see the notes after them.", "values": {"formation_energy_eV_per_atom": -2.099, "energy_above_hull_meV_per_atom": 44, "band_gap_eV": 2.08, "gap_is_direct": true, "least_direct_gap_eV": 2.08, "density_g_per_cm3": 4.08, "volume_Å3_per_atom": 12.47, "magnetic_order": "antiferromagnetic", "kind_of_order_is_decided_in_this_method": true, "net_moment_μB_per_formula_unit": 0.0, "formation_energy_with_spin_orbit_eV_per_atom": -2.095, "band_gap_with_spin_orbit_eV": 2.07, "dimensions_of_bonding": 3, "is_polar": false, "nearest_neighbours_Å": {"P–O": 1.52, "Fe–O": 1.88, "Sb–O": 1.98}, "neighbours": {"Fe": "6 O at 1.88 to 2.17 Å", "Sb": "6 O (4 at 1.98 to 2.16 and 2 at 2.70 Å) [2 more O at 3.20 to 3.28 Å]", "P1 and P2": "4 O at 1.52 to 1.56 Å", "O1 and O3": "1 P at 1.52 to 1.56 Å and 1 Sb at 1.98 to 2.16 Å (P–O–Sb 129 to 133°)", "O2 and O4": "1 P at 1.52 Å and 1 Fe at 1.88 to 1.96 Å (P–O–Fe 135 to 143°)", "O5": "1 P at 1.55 Å, 1 Sb at 2.15 Å and 1 Fe at 2.17 Å", "O6": "1 P at 1.55 Å, 1 Fe at 2.09 Å (P–O–Fe 130°) and 1 Sb at 2.70 Å"}, "lowest_mixture_of_other_formulas": [{"formula": "FePO4", "space_group": "Cmcm", "share_of_atoms": 0.5, "formation_energy_eV_per_atom": -2.184, "structure_is_from": "the Materials Project"}, {"formula": "SbPO4", "space_group": "P2_1/m", "share_of_atoms": 0.5, "formation_energy_eV_per_atom": -2.103, "structure_is_from": "the Materials Project"}], "energy_above_that_mixture_meV_per_atom": 44}, "structure": {"cell": {"a": 4.86, "b": 6.319, "c": 9.874, "beta": 99.29}, "sites": [["Fe", "2e", 0.1522, 0.25, 0.2087], ["Sb", "2e", 0.2713, 0.25, 0.6723], ["P", "2e", 0.7583, 0.25, 0.3966], ["P", "2e", 0.854, 0.25, 0.8918], ["O", "2e", 0.1538, 0.25, 0.8553], ["O", "2e", 0.442, 0.25, 0.3724], ["O", "2e", 0.8603, 0.25, 0.5501], ["O", "2e", 0.8852, 0.25, 0.0479], ["O", "4f", 0.1166, 0.5678, 0.6798], ["O", "4f", 0.3025, 0.55, 0.1694]], "relaxed_in": "r²SCAN+U+rVV10 (U = 2.5 eV on Fe)", "before_relaxation": {"source": "a calculated one from the Materials Project", "space_group": "P2_1/m", "cell": {"a": 4.883, "b": 6.45, "c": 10.226, "beta": 97.5}, "sites": [["Fe", "2e", 0.0884, 0.25, 0.2199], ["Sb", "2e", 0.4001, 0.25, 0.7013], ["P", "2e", 0.6996, 0.25, 0.3951], ["P", "2e", 0.9063, 0.25, 0.8962], ["O", "2e", 0.2123, 0.25, 0.8721], ["O", "2e", 0.3814, 0.25, 0.3633], ["O", "2e", 0.7864, 0.25, 0.5416], ["O", "2e", 0.8942, 0.25, 0.0446], ["O", "4f", 0.1761, 0.5672, 0.683], ["O", "4f", 0.2585, 0.5608, 0.1733]]}}, "notes_on_the_results": {"notes": ["DFT reaches this structure both by itself and after a learned potential has taken the relaxation's first steps. No distortion of lower symmetry was looked for, except any that an order of spins or orbitals brings, so the crystal may be unstable against one.", "The crystal's relaxation moved far from the starting structure.", "Through its 6 O, Fe shares an edge with 1 P, and corners with 4 Sb and 4 P. Through its 6 O, Sb shares an edge with 1 P, and corners with 4 Fe and 4 P. Through its 4 O, P1 shares an edge with 1 Fe, and corners with 1 Fe and 3 Sb. Through its 4 O, P2 shares an edge with 1 Sb, and corners with 3 Fe and 1 Sb.", "The crystal's strongest bonds, judged by their lengths, formed layers before its relaxation, and now form a three-dimensional network. A bond that joins them, Sb–O, has shortened from 3.22 to 2.16 Å.", "The FePO₄ in the mixture lies 38 meV per atom below a measured form, which is in space group P3_121 (COD 1518115).", "No other structure of this formula was found to lie lower.", "Occupations of the d shells' natural orbitals, out of 1 for each spin, with U = 2.5 eV on Fe: Fe, majority 1.00 × 2, 0.99 × 3 and minority 0.23, 0.17, 0.11 × 2, 0.09."]}, "run_times": {"relaxation_and_ground_state": ["The learned potential PET-OMat, first guess at the structure, which DFT may not use (24 atoms): 14 s on 4 vCPUs (AMD EPYC).", "r²SCAN+U+rVV10 single point, 21 runs (spin-polarised): from 7 s (24 atoms, 36 k-points, light settings) to 44 s (48 atoms, 72 k-points) on 16 vCPUs (AMD EPYC), summing to 4.5 min.", "r²SCAN+U+rVV10 relaxation, 2 runs (24 atoms, spin-polarised): 21 s (30 k-points, 8 steps) and 24 s (24 k-points, 10 steps) on 16 vCPUs (AMD EPYC).", "r²SCAN+U+rVV10 single point (24 atoms, 30 k-points, light settings): 24 s on 4 vCPUs (AMD EPYC).", "r²SCAN+U+rVV10 single point with band energies, 5 runs (48 atoms, spin-polarised): from 28 s (12 k-points, bands at 14 k-points) to 2.8 min (72 k-points, bands at 104 k-points) on 16 vCPUs (AMD EPYC), summing to 7.4 min.", "r²SCAN+U+rVV10+SOC single point with band energies (48 atoms, 12 k-points, bands at 14 k-points): 65 s on 16 vCPUs (AMD EPYC).", "Together these used 3.7 vCPU-hours."]}}